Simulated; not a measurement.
{"molecule": "SiCl(OEt)", "what": "The cross section and rate for the ionisation of chloro(ethoxo)silicon by electrons, with its polarisability, in the gas", "formula": "C2H5ClOSi", "ligands": {"OEt": "ethoxo"}, "about": "Each species is calculated as one molecule in vacuum, in its lowest form found. Molecules are chosen to fill series, and some have never been made.", "series": ["The ions of MCl(OEt), in the gas", "The ions of Si(OEt)X, in the gas", "The ions of SiClX, in the gas", "The ions of SiClₙ(OEt), in the gas", "The ions of SiCl₂₋ₙ(OEt)ₙ, in the gas"], "method": {"structure": "The lowest form found of the neutral, a singlet, from starts that the learned potential OrbMol-v2 proposed. It was relaxed in ωB97X-D3(BJ), in PySCF.", "cross_section": "The binary-encounter-Bethe (BEB) model of Kim and Rudd (Phys. Rev. A 50, 3954), a formula with no fitted constant, on the binding and kinetic energies of Hartree–Fock orbitals from PySCF 2.15.1. Those are in def2-TZVP. The level with the largest share (95%) of the orbital that ωB97X-D3(BJ)'s ion lacks is moved to ωB97M-V's vertical ionisation energy, as is any that lies above that, and the others keep Hartree–Fock's energies, which are often too deep. The rates depend strongly on those levels, so they're rougher than the peak. It's the total over all the ions that a collision gives, but leaves out excitation followed by autoionisation. Orbitals of like energies are listed together. Atoms beyond Ne have that basis uncontracted, and SBKJC core potentials, after Huo and Kim (Chem. Phys. Lett. 319, 576). Ionisation from those cores is left out.", "on_G₀W₀'s_levels": "The same sum, on ωB97X-D3(BJ)'s orbitals in that basis, with their binding energies from PySCF's G₀W₀ (density-fitted, by analytic continuation), and with no level moved. Each estimates a band of the photoelectron spectrum, without spin–orbit coupling, though beyond about 20 eV a real band often breaks up into satellites. Levels that DFT puts deeper than 40 eV only keep DFT's energies, and are marked so. A level's make-up is Löwdin's, in the free atoms' orbitals.", "dipole_and_polarisability": "ωB97M-V without its VV10 term, in PySCF, with all electrons in x2c-TZVPPall and diffuse functions. The polarisability is the electronic part alone, from the dipole in small static fields."}, "checks_against_measurements": ["On 13 measured peak cross sections of main-group molecules (etchants, CO2 and halides of Si, Ga, Ge and Sn), BEB on Hartree–Fock's levels is off by a mean of 1.54 Å² (20.6%), and it misses the limits that were set beforehand (20% in values, 50% in their differences, and 85% of those with the right sign). Its mean signed error is -9.8%, and its largest is 3.71 Å². Its differences between related molecules are 38% off, and 10 of the 11 that are clearly not zero have the right sign. On those 13, BEB on G₀W₀'s levels is off by 22.7%, and misses the limits too. On 7 more (alcohols, oxides of nitrogen and C2H2), which are too few to judge, the two are off by 12.5% and 20.6%, or 16.1% and 19.5% with a rough value for SiMe4.", "The rates, and the cross sections away from the peak, aren't checked.", "On 240 measured photoelectron bands up to 20 eV, of 50 small closed-shell molecules with no metal (matched in order), G₀W₀ is off by a mean of 0.24 eV (1.6%) and at most 1.0 eV, which passes the limit of 3% that was set beforehand. On 58 measured first bands of closed shells, many with heavy atoms, G₀W₀ is off by a mean of 0.15 eV (1.3%) and at most 0.5 eV, which passes the limit of 3% that was set beforehand. Radicals' aren't checked.", "On 16 measured polarisabilities (of hydrides, halides, three metallocenes and OsO4), ωB97M-V is off by a mean of 0.31 Å³ (3.6%), which passes the limit of 6% that was set beforehand, as do its trends. It had no case like this one, so this counts as unchecked."], "vertical_ionisation_energy_eV": {"ωB97M-V": 9.69, "PBE0-D3(BJ)": 9.51, "r²SCAN-D4": 9.36, "B2GP-PLYP-D3(BJ)": 9.56, "CCSD(T)": 9.7}, "Hartree–Fock_orbitals_[binding_eV,kinetic_eV,electrons]": [[9.8, 18.4, 2, "moved to the ionisation energy"], [12.5, 33.0, 2], [12.6, 26.8, 2], [13.1, 40.9, 2], [13.3, 35.6, 2], [14.8, 31.3, 4], [16.1, 31.2, 2], [16.8, 36.6, 2], [18.0, 34.3, 2], [19.5, 37.4, 2], [23.6, 38.8, 2], [28.0, 39.2, 2], [29.5, 14.4, 2], [37.4, 69.0, 2], [306.4, 435.9, 4], [559.9, 794.4, 2]], "BEB_cross_section_Å²": {"10 eV": 0.0583, "12 eV": 0.45, "15 eV": 1.61, "20 eV": 4.37, "30 eV": 8.45, "50 eV": 11.8, "70 eV": 12.6, "100 eV": 12.2, "200 eV": 9.69, "500 eV": 5.66, "1000 eV": 3.43}, "its_peak": {"eV": 74, "Å²": 12.6}, "BEB_rate_coefficient_for_Maxwellian_electrons_m³_per_s": {"kT = 2 eV": {"value": 2.8e-16, "with_the_methods'_highest_and_lowest_ionisation_energies": [2.7e-16, 3.2e-16]}, "kT = 3 eV": {"value": 2.3e-15, "with_the_methods'_highest_and_lowest_ionisation_energies": [2.3e-15, 2.5e-15]}, "kT = 5 eV": {"value": 1.6e-14, "with_the_methods'_highest_and_lowest_ionisation_energies": [1.6e-14, 1.6e-14]}, "kT = 10 eV": {"value": 8.4e-14, "with_the_methods'_highest_and_lowest_ionisation_energies": [8.4e-14, 8.7e-14]}}, "on_G₀W₀'s_levels": {"G₀W₀_levels_[binding_eV,kinetic_eV,electrons,make-up]": [[9.8, 20.4, 2, "40% Si 3s, 28% Si 3p"], [11.6, 40.8, 4, "47% Cl 3p, 36% O 2p"], [12.3, 31.1, 4, "46% Cl 3p"], [14.0, 32.0, 4, "44% C 2p, 32% H 1s"], [14.9, 33.6, 2, "29% Cl 3p, 26% C 2p"], [15.4, 32.0, 2, "38% C 2p"], [16.7, 32.2, 2, "50% C 2p, 22% O 2p"], [17.9, 36.4, 2, "32% O 2p, 29% C 2p"], [21.3, 39.9, 2, "30% C 2s, 26% H 1s"], [24.7, 40.7, 2, "51% C 2s, 25% H 1s"], [24.8, 14.6, 2, "84% Cl 3s"], [31.6, 68.9, 2, "66% O 2s"], [280.4, 435.5, 4, "99% C 1s", "DFT's"], [523.6, 793.8, 2, "100% O 1s", "DFT's"]], "BEB_cross_section_Å²": {"10 eV": 0.0353, "12 eV": 0.456, "15 eV": 2.01, "20 eV": 5.21, "30 eV": 9.73, "50 eV": 13.3, "70 eV": 14.0, "100 eV": 13.6, "200 eV": 10.6, "500 eV": 6.19, "1000 eV": 3.73}, "its_peak": {"eV": 72, "Å²": 14.0}, "BEB_rate_coefficient_for_Maxwellian_electrons_m³_per_s": {"kT = 2 eV": 3.2e-16, "kT = 3 eV": 2.7e-15, "kT = 5 eV": 1.8e-14, "kT = 10 eV": 9.7e-14}, "agreement": "Its first level, at 9.79 eV, is 1% above ωB97M-V's vertical ionisation energy. Its peak is 11% above that on Hartree–Fock's levels, and its rate at kT = 3 eV is 18% above theirs."}, "in_ωB97M-V": {"dipole_moment_D": 1.76, "mean_polarisability_Å³": 10.8}, "atoms_in_ωB97X-D3(BJ)_Å": "Si 0.000 0.000 0.000; Cl -1.126 -0.267 -1.769; C 2.391 -1.549 -2.171; C 1.464 -2.130 -1.122; O 1.144 -1.144 -0.136; H 1.895 -0.742 -2.715; H 2.675 -2.323 -2.888; H 3.298 -1.156 -1.706; H 1.941 -2.956 -0.590; H 0.541 -2.494 -1.578", "run_times": ["ωB97X-D3(BJ) relaxations of a neutral species, with its vibrations, and its single points in four functionals and with spin–orbit coupling, and its ions at that structure, its Hartree–Fock orbitals and its dipole in small fields, in PySCF (10 atoms): 724 s on 4 vCPUs (AMD EPYC).", "ωB97X-D3(BJ) single points of a neutral and its cation, with the neutral's Hartree–Fock orbitals and G0W0 levels, in PySCF (10 atoms): 58 s on 4 vCPUs (Intel Xeon)."]}